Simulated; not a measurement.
{"formula": "C15H9BrClN2O3Re", "space_group": "P-1", "property": "refractive index and optical absorption", "method": {"name": "r²SCAN+rVV10 by independent particles, moved to HSE06's gap, without excitons, local fields, phonons or spin–orbit coupling", "program": "dft", "known_error": "In our tests on three crystals of molecules or rare-gas atoms the refractive index was 6 to 9% too high, partly because their relaxed cells are denser than the measured ones."}, "notes": ["If p, d or f levels of Re form a band edge, spin–orbit coupling mixes them, which can brighten a weak or forbidden transition, though not one that parity forbids, and can shrink the spread between polarisations.", "The onsets rest on HSE06's gap, which is too narrow in such crystals, and leave out excitons, which lower a real edge and so take back much of that error, or reverse it. In our two tests, that gap lay 0.3 and 0.4 eV above the measured edge of absorption.", "Coordinates of k are in the reciprocal axes of the conventional cell."], "caution": "Some of these results are doubtful; see the notes after them.", "structure": {"cell": {"a": 8.602, "b": 8.731, "c": 10.673, "alpha": 77.02, "beta": 82.77, "gamma": 82.75}, "sites": [["N", "2i", 0.001, 0.3252, 0.302], ["N", "2i", 0.2686, 0.1795, 0.215], ["H", "2i", 0.1234, 0.0345, 0.6673], ["H", "2i", 0.1293, 0.4783, 0.6475], ["H", "2i", 0.1576, 0.9743, 0.244], ["H", "2i", 0.2544, 0.8556, 0.0269], ["H", "2i", 0.3738, 0.8926, 0.5843], ["H", "2i", 0.3728, 0.6097, 0.5736], ["H", "2i", 0.3683, 0.2554, 0.7284], ["H", "2i", 0.3797, 0.8905, 0.334], ["H", "2i", 0.4887, 0.2885, 0.0316], ["Re", "2i", 0.2254, 0.423, 0.2409], ["C", "2i", 0.0013, 0.1713, 0.2964], ["C", "2i", 0.1307, 0.9109, 0.6634], ["C", "2i", 0.132, 0.6005, 0.6524], ["C", "2i", 0.1488, 0.0978, 0.2492], ["C", "2i", 0.1605, 0.6149, 0.2972], ["C", "2i", 0.1717, 0.5224, 0.0717], ["C", "2i", 0.2685, 0.8324, 0.6163], ["C", "2i", 0.2684, 0.6753, 0.6106], ["C", "2i", 0.299, 0.0646, 0.8823], ["C", "2i", 0.336, 0.9109, 0.9492], ["C", "2i", 0.4007, 0.137, 0.7811], ["C", "2i", 0.4162, 0.0979, 0.1839], ["C", "2i", 0.433, 0.4857, 0.1922], ["C", "2i", 0.4573, 0.9448, 0.2525], ["C", "2i", 0.4786, 0.8296, 0.9153], ["O", "2i", 0.1172, 0.7279, 0.3366], ["O", "2i", 0.1416, 0.5909, 0.9702], ["O", "2i", 0.4418, 0.4748, 0.8387], ["Br", "2i", 0.2976, 0.2843, 0.4753], ["Cl", "2i", 0.1227, 0.1703, 0.924]], "relaxed_in": "r²SCAN+rVV10", "starting_structure": "a measured one from the Crystallography Open Database"}, "values": {"refractive_index_at_long_wavelengths": 1.99, "electronic_permittivity": 3.95, "refractive_index_at_589_nm": 2.13, "refractive_index_at_589_nm_by_polarisation": {"at 17° from c": 1.86, "nearly perpendicular to the ac plane": 2.07, "at 25° from a": 2.43}, "birefringence_at_long_wavelengths": 0.41, "birefringence_at_589_nm": 0.579, "abbe_number": null, "onset_of_direct_absorption_at_1_per_μm_eV": 2.67, "onset_above_band_gap_eV": 0.05, "onset_of_direct_absorption_at_10_per_μm_eV": 2.79, "direct_absorption_at_589_nm_per_μm": 0, "efficiency_of_an_ideal_solar_cell_0.5_μm_thick_by_direct_absorption_percent": 9.2}, "ground_state": {"method": "r²SCAN+rVV10", "program": "dft", "energy_above_hull_meV_per_atom": 268, "magnetic_order": "none"}, "notes_on_the_results": {"notes": ["Every transition is moved up by 0.71 eV, which makes the least direct gap 2.67 eV, as in HSE06. The band gap in HSE06 is 2.62 eV, and without phonons nothing is absorbed between the two.", "The transition across r²SCAN+rVV10's least direct gap, at a point near k = (−0.41, 0.3, 0.13), is weak: its Kane energy 2|p|²/m is 0.05 eV, as a mean over polarisations. The first transition at that point whose mean Kane energy is 1 eV or more lies 2.23 eV higher.", "Some polarisation reaches 1 per μm at 2.67 eV, and at 3.90 eV all of them do, a spread of 1.23 eV. The first polarisation lies at 28° from a and the last at 24° from c, 66° apart.", "Up to 10 eV, the mean ε₂, smoothed by 0.1 eV, has 7 peaks, of which the lowest in energy and the most prominent are 2.5 at 3.1 eV, 2.2 at 3.6 eV, 4.2 at 6.0 eV and 4.1 at 6.8 eV.", "The mean index rises by 0.2204 from 656 to 486 nm, for an Abbe number of 5.1, which doesn't count, since the crystal absorbs at or near those wavelengths.", "Sunlight (AM1.5G) offers 4.8 mA/cm² above the band gap of 2.62 eV, of which a film 500 nm thick on a mirror, with no reflection at its front, absorbs 4.3. With only the radiative loss of a perfect absorber with that gap, a film's efficiency would be 9.2%.", "Spin–orbit coupling, which is left out, narrows the least direct gap by 0.11 eV, and may move the onsets by as much.", "The remaining notes are on the crystal's structure and ground state.", "In our tests on crystals of molecules, so narrow a gap in r²SCAN+rVV10 was typically 25 to 40% narrower than HSE06's."]}, "run_times": {"this_property": ["HSE06 single point with band energies (64 atoms, 12 k-points, bands at 7 k-points): 51 s on 32 vCPUs (Intel Xeon).", "r²SCAN+rVV10 single point with independent-particle optics (64 atoms, 32 k-points, 309 bands, k·p interpolation between the k-points): 1.7 min on 16 vCPUs (Intel Xeon).", "r²SCAN+rVV10 single point with independent-particle optics (64 atoms, 32 k-points, 1 k-point for the optics, 97 empty bands): 33 s on 16 vCPUs (AMD EPYC).", "Together these used 63 vCPU-minutes."]}}